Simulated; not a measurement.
{"material": "amorphous SiO₂/largely crystalline HfO₂ with an oxide layer of Al", "family": "dipole layers between amorphous silica and largely crystalline hafnia", "design": {"dopant": "Al", "codopant": null, "share": 50}, "added_cations_1e14_per_cm2": {"Al": 7.26}, "method": "Learned potentials made this structure. NEP89 quenched the two films, and PET-MAD relaxed them, and then, with every mass set to 25 u, melted the middle of the stack at 5000 K, held it at 3200 K for 4.5 ps, cooled it to 1400 K in 9 ps and then to 100 K, and relaxed it. r²SCAN at 500 eV (PAW, Γ point, dipole correction) then relaxed it for up to 12 steps, towards 0.12 eV/Å. Atoms tagged 0 stayed where the potentials put them, and those tagged 2 moved as one body. The undoped stacks' and crystalline oxides' values were calculated beforehand in the DFT code, with the same PAW files. A threshold shift is the vacuum step of a blank, which is the same stack with a layer of HfO₂, less this stack's.", "check_against_measurements": "This method missed its check: for six elements, differences between mean shifts were 0.32 V off, where 0.25 was allowed and predicting no change gives 0.44. That supports a large change's direction, and not its size. The other quantities are unchecked. Measured with Al alone, in other stacks: +40 mV for each 10¹⁴/cm² (Suarez-Segovia et al., IEEE Electron Device Letters), and +0.12 V for 0.56 nm of its oxide (Zheng et al., IEEE Transactions on Electron Devices, 2022).", "limits": "There is no silicon channel, gate metal or fixed charge, and the layer was put at the interface by hand. The potentials have no explicit long-range electrostatics. PET-MAD's energies favour large dipoles more than r²SCAN's do, so it probably exaggerates differences between layers. The slab's free faces can set its gap. The melt's height is fixed by an assumed volume for each oxide, which the added thickness mostly repeats.", "note": "This is one small glass. Its step scatters from glass to glass by 0.6 to 1.2 V, depending on the layer, so only the mean of many is a prediction. A state's shares are as the DFT code divides it among the atoms, and another division would give other shares.", "zero_of_the_shifts": "The blank only adds HfO₂ to HfO₂, which should shift nothing, yet its vacuum step lies 0.26 ± 0.05 V from that of the stack with no layer, for an unknown cause. So the zero of these shifts is unsure by about that much, and those from the blank were mostly more negative than the measured ones.", "threshold_shift_of_all_cells_V": {"mean": 0.183, "standard_error": 0.08, "cells": 128, "mean_from_the_stack_with_no_layer": 0.448}, "r2SCAN": {"vacuum_step_hafnia_less_silica_eV": -2.673, "slab_gap_eV": 3.684, "highest_filled_state_shares": {"O": 0.96, "Si": 0.03, "Hf": 0.0, "Al": 0.01}, "lowest_empty_state_shares": {"O": 0.39, "Si": 0.0, "Hf": 0.6, "Al": 0.0}, "threshold_shift_V": 0.777, "largest_force_left_eV_per_angstrom": 0.063, "dopants": {"Al": {"effective_coordination_number": 4.24, "oxygen_bond_angstrom": 1.801, "share_of_its_oxygens_on_Si": 0.58, "share_of_its_oxygens_on_Hf": 0.58}}, "Si_O_Si_bridges": 40, "oxygens_on_one_Si": 16, "O_O_bonds": 0}, "structure_from_the_learned_potentials": {"cell_angstrom": [10.5, 10.5, 29.0], "elements": "O O O O Si Si O Si Si Si Si O O Si O O O O Si O O O Si O O O Si Si O Si Si Si Si O O O O Si O O O Si O Si O O O O Si O O O O O O Si Si O Si O O O O O Si O O O O Si O O Hf O O O O O O O O O O O O O O Hf O Hf O Hf O O Hf O O O O O Hf Hf O Hf O O O O O Hf O Hf Hf Hf O Hf O Hf O Hf O O O O O O Hf Hf Hf O Hf O O O Hf Hf Hf O O O O Hf Hf O Al O O O O Al O Al Al Al O O O Al O O O Al O Al", "tags": "11100110101111110100100100100100010101110111101110000011010011101010010111211112112221122211221212112121222222211222121212121112221211212112111211111111111111111111", "positions_angstrom": [[1.843, 3.023, 10.41], [1.732, 6.889, 13.325], [4.407, 3.072, 14.477], [1.158, 9.436, 7.528], [10.282, 9.322, 8.335], [6.543, 5.255, 16.691], [9.46, 8.959, 14.43], [3.871, 9.848, 6.843], [1.992, 1.791, 11.428], [7.702, 5.45, 6.794], [3.655, 0.257, 9.712], [4.454, 9.764, 10.705], [1.383, 5.429, 11.322], [1.519, 5.73, 14.395], [3.683, 9.003, 12.999], [0.79, 1.977, 12.479], [6.388, 6.367, 6.595], [9.684, 3.304, 14.679], [8.786, 3.986, 9.187], [4.925, 8.612, 6.673], [10.281, 4.482, 9.462], [4.45, 1.598, 9.164], [5.206, 7.167, 7.356], [8.284, 9.013, 12.066], [5.641, 7.363, 8.921], [8.546, 9.056, 5.755], [3.82, 8.503, 11.513], [4.771, 2.083, 7.651], [7.656, 3.997, 6.06], [1.265, 4.451, 10.054], [1.164, 9.407, 5.917], [3.706, 4.853, 8.251], [9.131, 0.048, 6.158], [4.773, 5.011, 9.503], [3.899, 6.18, 7.315], [6.542, 3.968, 12.898], [9.299, 10.493, 7.787], [7.535, 4.669, 11.828], [6.053, 9.28, 16.357], [7.608, 4.902, 15.486], [9.624, 7.906, 7.874], [9.807, 9.0, 11.436], [2.329, 8.004, 10.995], [5.968, 7.927, 15.436], [10.321, 0.951, 14.849], [0.422, 7.996, 5.508], [2.188, 0.567, 10.354], [6.823, 5.861, 10.974], [5.502, 6.324, 10.18], [3.931, 3.467, 7.419], [6.352, 2.299, 7.519], [4.395, 0.877, 6.608], [0.125, 0.099, 5.451], [2.744, 9.601, 5.658], [1.617, 9.795, 14.623], [0.13, 10.036, 14.026], [9.46, 7.758, 6.238], [0.162, 9.981, 12.416], [7.792, 2.586, 6.865], [8.871, 6.288, 6.018], [8.089, 3.673, 10.622], [6.973, 7.857, 14.183], [6.619, 4.752, 18.242], [8.246, 1.367, 5.875], [7.986, 9.073, 13.675], [8.867, 2.793, 8.076], [3.363, 1.707, 12.269], [2.251, 5.004, 8.95], [7.91, 5.144, 8.4], [1.34, 6.97, 11.734], [3.472, 9.816, 8.43], [10.122, 9.472, 9.933], [1.72, 0.557, 16.525], [1.514, 4.032, 17.146], [1.566, 9.499, 23.546], [4.103, 7.675, 18.118], [0.44, 8.934, 19.443], [10.447, 5.861, 15.004], [8.432, 5.908, 19.952], [6.808, 6.0, 23.549], [3.161, 9.529, 19.971], [7.456, 0.817, 17.141], [1.88, 7.748, 21.729], [9.623, 9.503, 23.497], [9.62, 6.008, 23.504], [6.921, 2.231, 15.291], [2.193, 1.947, 15.047], [5.66, 0.751, 23.118], [4.41, 4.258, 21.536], [8.252, 6.004, 22.027], [8.606, 9.972, 19.72], [8.944, 7.771, 19.235], [4.41, 0.751, 21.531], [7.136, 4.253, 21.733], [0.417, 5.934, 17.044], [7.135, 0.752, 21.733], [3.817, 4.322, 18.134], [4.366, 6.011, 23.494], [0.309, 5.362, 19.018], [2.418, 6.087, 15.728], [5.664, 4.252, 23.121], [7.141, 0.753, 19.057], [7.134, 7.752, 21.736], [5.163, 4.022, 19.479], [1.883, 0.751, 21.729], [9.662, 0.752, 21.543], [9.622, 2.502, 23.498], [6.809, 9.502, 23.549], [1.881, 4.254, 21.724], [2.998, 9.5, 22.013], [4.367, 9.503, 23.486], [8.888, 2.034, 16.146], [3.8, 0.849, 19.159], [0.418, 0.75, 23.124], [9.662, 4.254, 21.544], [5.66, 7.752, 23.122], [5.592, 2.163, 19.258], [0.418, 4.251, 23.125], [0.385, 2.722, 19.565], [0.416, 7.749, 23.128], [5.43, 10.188, 18.78], [1.564, 5.997, 23.547], [9.368, 7.028, 17.472], [1.565, 2.504, 23.54], [3.182, 2.656, 19.962], [1.861, 0.565, 18.579], [3.338, 3.572, 16.195], [3.001, 6.002, 22.016], [8.25, 9.502, 22.025], [4.368, 2.503, 23.485], [9.207, 4.073, 19.321], [6.809, 2.502, 23.545], [7.1, 8.106, 18.851], [6.326, 6.862, 16.614], [8.252, 2.502, 22.024], [2.265, 7.867, 19.417], [2.999, 2.504, 22.011], [9.108, 3.553, 17.4], [10.21, 0.852, 17.415], [9.663, 7.749, 21.543], [2.728, 5.927, 19.939], [1.899, 4.086, 19.161], [0.028, 0.54, 19.43], [4.41, 7.75, 21.533], [3.157, 7.591, 16.607], [10.326, 7.481, 11.564], [1.761, 4.179, 14.127], [4.561, 0.35, 14.765], [8.752, 5.242, 12.738], [5.653, 8.553, 18.073], [5.255, 4.569, 15.977], [6.095, 3.619, 14.533], [3.692, 1.639, 13.915], [9.023, 4.917, 14.39], [8.21, 2.36, 19.873], [2.949, 9.43, 16.48], [3.48, 1.766, 17.194], [6.303, 0.482, 15.502], [4.356, 7.793, 15.192], [4.695, 7.153, 11.318], [1.625, 7.404, 17.579], [0.734, 2.636, 14.06], [7.323, 10.419, 14.195], [3.466, 9.374, 14.639]]}, "structure_after_r2SCAN": {"cell_angstrom": [10.5, 10.5, 29.0], "elements": "O O O O Si Si O Si Si Si Si O O Si O O O O Si O O O Si O O O Si Si O Si Si Si Si O O O O Si O O O Si O Si O O O O Si O O O O O O Si Si O Si O O O O O Si O O O O Si O O Hf O O O O O O O O O O O O O O Hf O Hf O Hf O O Hf O O O O O Hf Hf O Hf O O O O O Hf O Hf Hf Hf O Hf O Hf O Hf O O O O O O Hf Hf Hf O Hf O O O Hf Hf Hf O O O O Hf Hf O Al O O O O Al O Al Al Al O O O Al O O O Al O Al", "tags": "11100110101111110100100100100100010101110111101110000011010011101010010111211112112221122211221212112121222222211222121212121112221211212112111211111111111111111111", "positions_angstrom": [[1.908, 3.023, 10.426], [1.878, 6.852, 13.317], [4.587, 3.012, 14.491], [1.158, 9.436, 7.528], [10.282, 9.322, 8.335], [6.727, 5.226, 16.678], [9.672, 8.922, 14.453], [3.871, 9.848, 6.843], [2.094, 1.796, 11.44], [7.702, 5.45, 6.794], [3.694, 0.243, 9.707], [4.52, 9.752, 10.686], [1.427, 5.414, 11.33], [1.682, 5.701, 14.391], [3.831, 8.973, 13.001], [0.908, 1.973, 12.51], [6.388, 6.367, 6.595], [9.852, 3.266, 14.687], [8.786, 3.986, 9.187], [4.925, 8.612, 6.673], [10.291, 4.442, 9.504], [4.45, 1.598, 9.164], [5.206, 7.167, 7.356], [8.431, 9.064, 12.118], [5.641, 7.363, 8.921], [8.546, 9.056, 5.755], [3.908, 8.488, 11.503], [4.771, 2.083, 7.651], [7.656, 3.997, 6.06], [1.288, 4.433, 10.061], [1.164, 9.407, 5.917], [3.706, 4.853, 8.251], [9.131, 0.048, 6.158], [4.788, 5.005, 9.497], [3.899, 6.18, 7.315], [6.645, 3.957, 12.918], [9.299, 10.493, 7.787], [7.603, 4.662, 11.821], [6.225, 9.258, 16.386], [7.792, 4.867, 15.486], [9.624, 7.906, 7.874], [9.933, 9.014, 11.452], [2.407, 8.001, 11.006], [6.148, 7.908, 15.455], [10.522, 0.914, 14.883], [0.422, 7.996, 5.508], [2.248, 0.553, 10.394], [6.865, 5.843, 10.974], [5.541, 6.305, 10.167], [3.931, 3.467, 7.419], [6.352, 2.299, 7.519], [4.395, 0.877, 6.608], [0.125, 0.099, 5.451], [2.744, 9.601, 5.658], [1.808, 9.768, 14.626], [0.323, 10.012, 14.031], [9.46, 7.758, 6.238], [0.335, 9.968, 12.426], [7.792, 2.586, 6.865], [8.871, 6.288, 6.018], [8.1, 3.647, 10.62], [7.159, 7.872, 14.211], [6.804, 4.702, 18.227], [8.246, 1.367, 5.875], [8.186, 9.078, 13.727], [8.867, 2.793, 8.076], [3.475, 1.718, 12.273], [2.251, 5.004, 8.95], [7.91, 5.144, 8.4], [1.43, 6.955, 11.739], [3.472, 9.816, 8.43], [10.185, 9.465, 9.941], [1.895, 0.51, 16.529], [1.701, 3.997, 17.141], [1.8, 9.448, 23.561], [4.297, 7.648, 18.124], [0.64, 8.873, 19.454], [10.61, 5.804, 14.995], [8.65, 5.858, 19.97], [7.043, 5.95, 23.564], [3.368, 9.484, 19.986], [7.632, 0.788, 17.182], [2.115, 7.698, 21.744], [9.858, 9.453, 23.511], [9.854, 5.957, 23.518], [7.073, 2.217, 15.343], [2.379, 1.903, 15.05], [5.895, 0.7, 23.132], [4.645, 4.207, 21.551], [8.487, 5.953, 22.042], [8.795, 9.918, 19.747], [9.135, 7.723, 19.246], [4.645, 0.7, 21.546], [7.37, 4.202, 21.748], [0.607, 5.893, 17.039], [7.37, 0.701, 21.748], [4.014, 4.251, 18.117], [4.601, 5.96, 23.509], [0.519, 5.304, 19.012], [2.576, 6.086, 15.719], [5.899, 4.202, 23.136], [7.33, 0.717, 19.089], [7.369, 7.702, 21.75], [5.353, 3.988, 19.469], [2.118, 0.7, 21.744], [9.897, 0.701, 21.558], [9.857, 2.451, 23.513], [7.044, 9.452, 23.564], [2.115, 4.204, 21.738], [3.233, 9.449, 22.028], [4.602, 9.452, 23.501], [9.057, 1.982, 16.145], [3.992, 0.806, 19.141], [0.652, 0.7, 23.139], [9.896, 4.204, 21.559], [5.894, 7.701, 23.136], [5.794, 2.131, 19.266], [0.653, 4.2, 23.14], [0.592, 2.675, 19.569], [0.65, 7.698, 23.142], [5.633, 10.142, 18.816], [1.799, 5.946, 23.562], [9.564, 6.982, 17.492], [1.8, 2.453, 23.555], [3.396, 2.605, 19.973], [2.049, 0.5, 18.588], [3.518, 3.542, 16.176], [3.235, 5.951, 22.031], [8.485, 9.452, 22.04], [4.602, 2.452, 23.5], [9.418, 4.02, 19.318], [7.044, 2.451, 23.56], [7.286, 8.037, 18.871], [6.512, 6.834, 16.621], [8.487, 2.451, 22.038], [2.479, 7.816, 19.429], [3.234, 2.453, 22.026], [9.308, 3.501, 17.407], [10.384, 0.808, 17.434], [9.897, 7.698, 21.558], [2.961, 5.865, 19.95], [2.102, 4.029, 19.151], [0.228, 0.487, 19.429], [4.644, 7.7, 21.548], [3.337, 7.561, 16.616], [10.422, 7.488, 11.617], [1.954, 4.142, 14.179], [4.747, 0.314, 14.762], [8.852, 5.209, 12.718], [5.854, 8.513, 18.09], [5.425, 4.556, 15.969], [6.256, 3.588, 14.548], [3.864, 1.596, 13.901], [9.179, 4.873, 14.36], [8.426, 2.31, 19.897], [3.125, 9.387, 16.488], [3.648, 1.72, 17.201], [6.469, 0.466, 15.536], [4.541, 7.764, 15.201], [4.756, 7.124, 11.327], [1.821, 7.347, 17.606], [0.913, 2.608, 14.091], [7.583, 10.432, 14.304], [3.65, 9.339, 14.638]]}, "run_times": ["melt and quench of 2 cells with the learned potential PET-MAD, 64 runs (164 atoms): 2,243 to 5,578 s each on 4 vCPUs (AMD EPYC, Intel Xeon).", "r²SCAN relaxation, 128 runs (164 atoms): 92 to 671 s each on 16 vCPUs (AMD EPYC, Intel Xeon).", "HSE06 single point, 4 runs (164 atoms): 344 to 856 s each on 16 vCPUs (AMD EPYC, Intel Xeon)."]}